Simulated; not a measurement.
{"property": "adsorption energy", "adsorbate": "AlHMe2", "adsorbate_name": "hydridodimethylaluminium", "adsorbate_formula": "C2H7Al", "surface": "α-cristobalite SiO₂(101) with 4.9 single silanols per nm²", "series": ["Adsorption of compounds of Al on α-cristobalite SiO₂(101) with 4.9 single silanols per nm², changing the ligands", "Adsorption of AlHMe2 on hydroxylated crystalline oxides, changing the oxide", "Adsorption of AlHMe2 on hydroxylated SiO₂, changing its form and face", "Adsorption of AlHMe2 on the metals, nitrides and oxides that meet in selective deposition, changing the surface"], "definition": "The energy of the slab with one adsorbate, less those of the relaxed clean slab and the free adsorbate, so that a negative one means binding. It has no zero-point, thermal or spin–orbit term.", "method": "Plane-wave PAW DFT, with a dipole correction and Gaussian smearing of 0.01 eV, extrapolated to none. r²SCAN+rVV10 relaxed the slabs at a cutoff of 570 eV with the Γ point. rev-vdW-DF2, RPBE-D3, HSE06-D3 and ωB97M-V are self-consistent single points on those structures, at 510 eV (570 for ωB97M-V). D3 is the dftd3 library's, with zero damping for RPBE and Becke–Johnson damping for HSE06. The free adsorbate is in a box, at Γ, relaxed from a conformer that the learned potential OrbMol chose. The DFT code's cutoffs are the middle of a smooth edge, and its single points have its search for lower electronic states. The slab's runs have no spin, and that with the adsorbate was tested for a magnetic state.", "slab": "The slab was cut from the bulk crystal, with two sheets of tetrahedra. Its lowest layers are held at the bulk's places, and their cut bonds are capped with H. Its top was annealed with the learned potential PET-MAD-S 1.6, and r²SCAN+rVV10 then chose among several forms. Its cell has 64 O, 32 Si and 16 H, and one adsorbate on one side, which is 0.61 per nm².", "search": "The learned potential PET-MAD with D3 proposed poses from 80 starts and 48 further moves. DFT took a few steps in 10 trials, and went on to relax 5. The search was for the whole molecule, and didn't look for its reactions, whose products may lie much lower. Starts were put in contact, so a barrier may lie between the gas and a structure here.", "known_errors": "Against 14 measured energies of small molecules on hydroxylated silica, r²SCAN+rVV10 failed our check. It missed them by 0.51 eV on average (95% of their mean), mostly binding too strongly, and changes between like cases by 0.30 eV (326%). The other methods' errors in the energies were 83% in rev-vdW-DF2, 78% in RPBE-D3, 101% in HSE06-D3 and 93% in ωB97M-V. All but one of those cases set a powder against the best site of a small patch of glass, which has deep hollows and strained Si. They leave out additions across a Si–O bond, by a rule made after the first results. On quartz, the one crystal, r²SCAN+rVV10's error was 5%. None of those adsorbates had Al. In 76 adsorptions of molecules on silicon and, less often, its oxide and nitride, mostly weak ones, the mean differences from our values corrected to CCSD(T) were 8% (0.05 eV) for r²SCAN+rVV10, 10% for rev-vdW-DF2, 12% for ωB97M-V, 15% for RPBE-D3 and 17% for HSE06-D3. In 70 random cases, two searches that were at least as thorough as this one differed by over 0.05 eV in five (by up to 1.2 eV, or about 50%), and in a sixth only one of them found a minimum with the molecule whole. So a lower structure is missed in a few per cent or more. In 25 cases, 1.3 to 2 times the area moved the energy by 0.02 eV on average (1%), and 0.19 at most. In 27 cases on nine crystalline faces, a slab half as thick again moved it by 0.01 eV on average (1%) and 0.08 at most, but on rutile TiO₂(110) the thickness moved it by up to 0.3 eV (12%).", "notes": ["The energies count from a single molecule, but its vapour can be largely dimers or larger clusters, from which it would bind less strongly."], "adsorption_energy_eV": {"r²SCAN+rVV10": -1.34, "rev-vdW-DF2": -1.19, "RPBE-D3": -1.06, "HSE06-D3": -1.36, "ωB97M-V": -1.25}, "agreement": "The 5 functionals agree on the sign. They span 0.30 eV, or 22% of r²SCAN+rVV10's value.", "log10_of_the_desorption_rate_per_s": {"about": "Only an estimate, which takes the binding energy for the barrier. Its prefactor of 1e16 per second is assumed, and could be off by two or three powers of ten. Each 0.1 eV of error in the energy is about another, and r²SCAN+rVV10 mostly binds too strongly, so the true rate is probably higher, and may lie outside the range. A reaction may come first.", "150 °C": {"r²SCAN+rVV10": 0, "range_over_the_functionals": [0, 3]}, "300 °C": {"r²SCAN+rVV10": 4, "range_over_the_functionals": [4, 7]}}, "in_r²SCAN+rVV10": {"geometry": {"about": "A bond here is a distance within 0.4 Å of the sum of two covalent radii, or 0.3 Å with H.", "binding": "Its Al is bonded to 1 O of the surface.", "bonds_to_the_surface": {"adsorbate Al (which had bonds to 2 C and 1 H) to surface O (which had bonds to 1 H and 1 Si)": {"ang": [1.97], "bond_index_ICOBI": [0.36]}}, "height_of_its_lowest_C_over_the_outermost_O_ang": 1.38, "its_most_changed_bonds_free_and_adsorbed_ang": {"Al–H": [[1.591, 1.651]]}, "angles_free_and_adsorbed_deg": {"at its bonded Al": [[118.6, 119.0, 122.4], [109.4, 113.4, 126.2]]}, "largest_move_in_the_slab_but_for_H_ang": {"O": 0.5}, "shortest_distance_to_its_periodic_images_ang": 8.58}, "parts_of_the_energy_eV": {"straining_the_slab": 0.38, "straining_the_adsorbate": 0.3, "joining_the_two_in_those_shapes": -2.02}, "rVV10's_term_within_the_whole_eV": -0.2, "bader_charges_e": {"net_on_the_adsorbate's_atoms": 0.1, "at_its_closest_bonds_before_and_after": {"adsorbate Al (which had bonds to 2 C and 1 H)": [2.32, 2.4], "surface O (which had bonds to 1 H and 1 Si)": [-1.45, -1.52]}}, "dipole_of_the_free_adsorbate_debye": 0.69, "shift_of_the_vacuum_level_on_adsorption_eV": 0.15, "other_relaxed_structures": [{"binding": "It is split into CH5AlO (with OH from the slab, with no bond to the surface) and CH3 (bonded to the surface's Si). Within the adsorbate 1 Al–C bond opened. Within the slab 1 Si–O bond opened.", "energy_from_the_same_zero_eV": -1.14}], "structure": {"about": "In Å, from the slab's nearest atom, with z along the outward normal.", "cell_ang": [[12.857, 0.0, 0.0], [-2.052, 12.692, 0.0], [0.0, 0.0, 29.0]], "adsorbate": ["Al 2.35 0.90 1.32", "H 0.82 1.07 0.75", "C 3.29 2.61 1.22", "H 4.37 2.51 1.34", "H 2.94 3.28 2.01", "H 3.11 3.14 0.27", "C 2.50 -0.41 2.77", "H 2.00 -0.07 3.68", "H 2.04 -1.37 2.51", "H 3.54 -0.61 3.04"], "nearest_atoms_of_the_slab": ["H 0.00 0.00 0.00", "H -0.06 2.44 0.27", "O 3.16 -0.11 -0.17", "O -0.62 -0.61 -0.44", "H 3.19 -1.07 -0.11", "O -0.67 3.10 -0.12", "O 4.76 1.49 -1.55", "O 2.16 1.45 -2.00", "O 3.48 4.90 -2.25", "Si 3.46 0.58 -1.67", "O 0.97 4.74 -1.50", "O 5.24 5.97 -0.54", "Si 5.02 5.26 -1.99", "O 5.85 3.88 -2.08", "Si -0.31 3.75 -1.56", "Si -0.49 -1.14 -1.95", "Si 2.00 5.52 -2.47", "Si 0.91 1.39 -3.05", "O -0.08 2.61 -2.69"]}}, "orbital_levels_from_the_vacuum_eV": {"about": "A thin slab's edges differ from a thick crystal's, and may be those of either face. An empty level within 1.2 eV of the vacuum is left out.", "r²SCAN+rVV10": {"clean_slab_over_the_whole_zone": {"highest_filled": -8.31, "lowest_empty": -1.59}, "free_adsorbate": {"highest_filled": -6.74, "lowest_empty": -1.21}, "with_the_adsorbate_on_the_mesh": {"highest_filled": -6.72, "lowest_empty": -1.67, "shares_of_those_on_the_adsorbate": [0.98, 0.04]}}, "HSE06": {"clean_slab_over_the_whole_zone": {"highest_filled": -9.17, "lowest_empty": -1.4}, "free_adsorbate": {"highest_filled": -7.38, "lowest_empty": -1.21}, "with_the_adsorbate_on_the_mesh": {"highest_filled": -7.35, "lowest_empty": -1.46, "shares_of_those_on_the_adsorbate": [0.98, 0.07]}}}, "runs_below": "They are those on the slab with its adsorbate, and any that ran out of memory. The references' had like inputs, and are left out with their warnings. The first steps were stopped after six on purpose, which the DFT code can call a failure.", "run_times": ["search for poses with the learned potential PET-MAD-S 1.6.0 and D3 (122 atoms): 1,691 s on 16 vCPUs (AMD EPYC).", "r²SCAN+rVV10 first steps from several poses in the DFT code, 3 runs (122 atoms): 209 to 344 s each on 8 vCPUs (AMD EPYC).", "r²SCAN+rVV10 relaxation, 5 runs (122 atoms): 154 to 249 s each on 8 vCPUs (AMD EPYC).", "r²SCAN+rVV10 single point, 3 runs (122 atoms): 141 to 264 s each on 8 vCPUs (AMD EPYC).", "rev-vdW-DF2 and RPBE single points (122 atoms): 39 s on 8 vCPUs (AMD EPYC).", "HSE06 single point (122 atoms): 18 s on one H200.", "ωB97M-V single point (122 atoms): 25 s on one H200."]}